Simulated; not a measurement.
{"guest": "O", "face": "Pd(100)", "about": "O in place of Pd, from the face inwards. That bears on whether it gathers at the face of a growing film of Pd, or is buried in it.", "method": "Plane-wave PAW DFT in VASP 6.6.1, with its usual datasets at 450 eV. rev-vdW-DF2 made the structures, from the proposals of the learned potential PET-MAD. RPBE, BEEF-vdW and r²SCAN+rVV10 are single points on those, with all lengths scaled to each one's own lattice. The face is an ideal one, in a small cell with no other defect, and energies are electronic unless they say otherwise. The slab is Pd48, 9.7 Å thick with its lowest 16 atoms held, in a cell of 0.61 nm² by 23.3 Å. Its k-mesh is 3×3 for structures and 5×5 for energies, which are extrapolated from a Gaussian smearing of 0.2 eV, and have a dipole correction. The slab's runs have no spin, and each state was tested for a magnet from one start in rev-vdW-DF2. Against rev-vdW-DF2's, lengths are +1.8% in RPBE, +1.8% in BEEF-vdW, -0.3% in r²SCAN+rVV10. The guest is counted from H2O less H2, in the gas, and the atom that it replaces from solid Pd.", "search": "One Pd atom was replaced in each of 3 of its planes. At each site, PET-MAD relaxed 32 starts up to 1.5 Å off the site, and DFT the lowest one or two that stayed within 2.4 Å of it and left the other atoms on theirs. Any structure in which whole planes of the film had slid was set aside, even if lower, since these values are for the unfaulted film. The guest may be lower between the atoms, on top of the face, or where a neighbour has filled the site, none of which is sought here, and nor is any barrier.", "known_errors": ["Our check against measurements, mostly quoted ones, had only lone atoms in pure metals, with no halogen and only two on a lattice site. It added the interstitials' zero-point energies. For the deepest H's energy against the enthalpy of solution in the bulk, in 14 cases (H), rev-vdW-DF2 was off by a mean 0.11 eV (24% of their mean size), and by 21% in the changes between them, which met our mark. The first figure is 42% in RPBE, 52% in BEEF-vdW and 23% in r²SCAN+rVV10. For the face's state against the deepest, beside the enthalpy of segregation, in 15 cases (C, S, Si and H), rev-vdW-DF2 was off by a mean 0.29 eV (23% of their mean size), and by 56% in the changes between them, which missed our mark. The first figure is 25% in RPBE, 25% in BEEF-vdW and 30% in r²SCAN+rVV10. Those on a lattice site were off by 0.70 eV (50%) and 0.75 eV (79%), against measurements that we had marked beforehand as weak.", "In random samples, the differences between a case's states and tops moved by a mean 0.01 eV (1% of their mean size) and at most 0.10 eV, in 174 cases, with two more k-points each way in rev-vdW-DF2. Lone atoms' formation energies then moved by a mean 0.01 eV (1% of their mean size) and at most 0.14 eV, in 171 cases. The Bader charges' grid wasn't tested.", "Our DFT code, a second code with its own datasets, differed on the energies between states and tops by a mean 0.02 eV (1% of their mean size) and at most 0.14 eV, in 122 cases, and in r²SCAN+rVV10 by a mean 0.02 eV (1% of their mean size) and at most 0.15 eV, in 122 cases. It didn't repeat the formation energies.", "On lattice sites, a larger slab moved those differences in rev-vdW-DF2 by a mean 0.11 eV (13% of their mean size) and at most 0.53 eV, in 18 cases, and the formation energies by a mean 0.09 eV (5% of their mean size) and at most 0.59 eV, in 20 cases.", "Between the atoms, a larger slab moved those differences in rev-vdW-DF2 by a mean 0.08 eV (4% of their mean size) and at most 0.37 eV, in 9 cases, and the formation energies by a mean 0.05 eV (4% of their mean size) and at most 0.20 eV, in 9 cases.", "With three times the starts, on the same potential, 1 of 119 states and 1 of 15 tops were new or over 0.05 eV lower."], "sites": [{"site_under_the_outermost_atoms_Å": 0.0, "the_guest_lies": "beside or over the vacancy, rather than in it", "formation_energy_eV": {"rev-vdW-DF2": 1.45, "RPBE": 1.73, "BEEF-vdW": 1.67, "r²SCAN+rVV10": 1.48, "range": "0.28 eV, 18% of their mean size", "signs": "agree"}, "energy_over_that_at_3.9_Å_eV": {"rev-vdW-DF2": -1.87, "RPBE": -1.77, "BEEF-vdW": -1.62, "r²SCAN+rVV10": -1.83, "range": "0.25 eV, 14% of their mean size", "signs": "agree"}, "in_rev-vdW-DF2": {"move_off_the_site_Å": 2.39, "height_over_the_clean_face's_outermost_atoms_Å": 0.88, "nearest_neighbours_Å": {"Pd": [1.99, 2.05, 2.05]}, "bader_charge_e": -0.69, "largest_move_of_a_film_atom_Å": 0.13, "it_and_its_neighbours_Å": "O 0.00 0.00 0.88; Pd 0.00 -1.79 0.01; Pd 1.83 0.31 0.00; Pd -1.83 0.31 0.00"}}, {"site_under_the_outermost_atoms_Å": 1.9, "the_guest_lies": "beside or over the vacancy, rather than in it", "formation_energy_eV": {"rev-vdW-DF2": 3.35, "RPBE": 3.55, "BEEF-vdW": 3.32, "r²SCAN+rVV10": 3.35, "range": "0.23 eV, 7% of their mean size", "signs": "agree"}, "energy_over_that_at_3.9_Å_eV": {"rev-vdW-DF2": 0.03, "RPBE": 0.05, "BEEF-vdW": 0.03, "r²SCAN+rVV10": 0.04, "range": "0.02 eV, of values near zero", "signs": "too near zero to tell"}, "in_rev-vdW-DF2": {"move_off_the_site_Å": 1.19, "height_over_the_clean_face's_outermost_atoms_Å": -2.59, "nearest_neighbours_Å": {"Pd": [1.99, 1.99, 1.99]}, "bader_charge_e": -0.65, "largest_move_of_a_film_atom_Å": 0.14, "it_and_its_neighbours_Å": "O 0.00 0.00 -2.59; Pd 1.29 -0.76 -3.90; Pd -0.76 1.29 -3.90; Pd 1.29 1.29 -1.80"}}, {"site_under_the_outermost_atoms_Å": 3.9, "the_guest_lies": "beside or over the vacancy, rather than in it", "formation_energy_eV": {"rev-vdW-DF2": 3.32, "RPBE": 3.5, "BEEF-vdW": 3.29, "r²SCAN+rVV10": 3.31, "range": "0.21 eV, 6% of their mean size", "signs": "agree"}, "in_rev-vdW-DF2": {"move_off_the_site_Å": 1.13, "height_over_the_clean_face's_outermost_atoms_Å": -3.23, "nearest_neighbours_Å": {"Pd": [1.99, 2.0, 2.0]}, "bader_charge_e": -0.66, "largest_move_of_a_film_atom_Å": 0.09, "it_and_its_neighbours_Å": "O 0.00 0.00 -3.23; Pd 1.32 -1.32 -3.94; Pd 1.30 0.73 -1.90; Pd -0.73 -1.30 -1.90"}}], "doubts": ["Some of these results are doubtful; see the notes after them."], "notes_on_the_results": {"doubts": ["The state at 1.9 Å isn't the lowest that was found. A structure with the guest over 2.4 Å from the site lies 1.58 eV lower, in rev-vdW-DF2 on the structures' mesh, and such structures weren't sought for themselves."]}, "run_times": ["rev-vdW-DF2 single points on a crystal at several volumes in VASP (1 atoms): 374 s on 16 vCPUs (AMD EPYC).", "RPBE single points on a crystal at several volumes in VASP (1 atoms): 25 s on 16 vCPUs (AMD EPYC).", "BEEF-vdW single points on a crystal at several volumes in VASP (1 atoms): 225 s on 16 vCPUs (Intel Xeon).", "r²SCAN+rVV10 single points on a crystal at several volumes in VASP (1 atoms): 84 s on 16 vCPUs (AMD EPYC).", "a search with the learned potential PET-MAD, 4 runs (48 atoms): 45 to 113 s each on 16 vCPUs (AMD EPYC).", "rev-vdW-DF2 relaxation of a slab in VASP, with the learned potential PET-MAD choosing the steps, 9 runs (48 atoms): 282 to 904 s each on 16 vCPUs (AMD EPYC, Intel Xeon).", "rev-vdW-DF2 single point on a slab in VASP, with Bader's charges by critic2, 5 runs (48 atoms): 536 to 848 s each on 16 vCPUs (AMD EPYC, Intel Xeon).", "RPBE, BEEF-vdW and r²SCAN+rVV10 single points on a slab in VASP, 4 runs (48 atoms): 2,596 to 3,854 s each on 16 vCPUs (AMD EPYC, Intel Xeon).", "rev-vdW-DF2 test for spin in VASP, 4 runs (48 atoms): 1,107 to 1,141 s each on 16 vCPUs (AMD EPYC, Intel Xeon).", "rev-vdW-DF2 relaxation of a molecule, and its single points in four functionals, in VASP, 2 runs (2 to 3 atoms): 132 to 209 s each on 16 vCPUs (AMD EPYC)."]}